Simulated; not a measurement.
{"formula": "Au2SbSe", "space_group": "Cm", "property": "optical response and colour of a metal", "method": {"name": "r²SCAN", "program": "dft", "known_error": "In our tests on 21 metals, its reflectance near 633 nm missed the measured one by 4 percentage points in the median, but by 19 to 28 in copper, TiN and AuAl₂, and in an earlier test by 38 in VN."}, "notes": ["The spectrum is that of independent particles, without local fields or spin–orbit coupling. The free electrons' damping isn't calculated, but taken as 0.1 eV. The transitions between bands are smeared by 0.1 eV, and their lifetimes, which would smooth peaks and dips, are left out.", "A reflectance is a flat surface's at normal incidence, and the colour is that of its mirror reflection in daylight. They and ε are means over polarisations. The film is free-standing and has that mean ε, and the sunlight is AM1.5G. The sphere is far smaller than the wavelength, and a value for a range is a mean over photon energy. The dip is the lowest clear local minimum from 390 to 750 nm, and its place is only rough.", "r²SCAN puts the filled d bands of Au too high, so any transitions from them begin too low, in a true metal by some tenths of an eV.", "The lowest plasmon is taken as the first energy at which ε₁ rises through zero with an ε₂ under 2, or under 5 if that zero is sharp. The strongest peak of energy loss can lie far higher. Over 8 eV ε₁ often grazes zero, so the plasmon can be many eV wide, and another zero could have counted. Its energy hasn't been tested against measurement."], "values": {"unscreened_plasma_energy_of_free_electrons_eV": 3.81, "least_unscreened_plasma_energy_over_polarisations_eV": 1.57, "polarisation_of_plasmon_and_onset": "in the direction in which the crystal conducts best", "lowest_plasmon_eV": 13.42, "interband_onset_eV": null, "reflectance_percent": {"450 nm": 46, "550 nm": 44, "633 nm": 43, "650 nm": 42}, "permittivity_at_633_nm": {"ε1": 9.0, "ε2": 13}, "dip_in_reflectance": {"wavelength_nm": 670, "reflectance_percent": 42}, "interband_ε2": {"0.5 eV": 25, "0.75 eV": 19, "1 eV": 15, "1.25 eV": 13, "1.5 eV": 12, "2 eV": 14, "3 eV": 15, "5 eV": 7.6}, "colour_CIELAB": {"L*": 72, "a*": -1, "b*": -2, "C*": 2}, "sunlight_absorbed_by_an_opaque_piece_percent": 51, "daylight_through_a_10_nm_film_percent": 29, "width_of_hyperbolic_range_eV": 0.79, "absorption_of_a_small_sphere_in_water_um2_per_um3": {"400 to 700 nm": 13, "700 to 1350 nm": 6.2}, "mean_interband_ε2_from_800_to_2500_nm": 16}, "structure": {"cell": {"a": 7.913, "b": 4.163, "c": 6.551, "beta": 116.07}, "sites": [["Au", "2a", 0, 0, 0], ["Au", "2a", 0.2857, 0, 0.7647], ["Sb", "2a", 0.5752, 0, 0.5538], ["Se", "2a", 0.6786, 0, 0.221]], "relaxed_in": "r²SCAN", "starting_structure": "a calculated one from the Alexandria database"}, "ground_state": {"method": "r²SCAN", "program": "dft", "energy_above_hull_meV_per_atom": 94, "magnetic_order": "none"}, "notes_on_the_results": {"notes": ["The free electrons' plasma energy is 3.81 eV (5.4 along b, 3.4 at 56° from c and 1.6 at 30° from a). The plasmon is given for light polarised in the direction in which the crystal conducts best. That polarisation's ε₁ first rises through zero at 1.76 eV, but with an ε₂ of 8.8 that is too damped to count as a plasmon. The lowest zero that is sharp, or has little loss, is the plasmon at 13.42 eV.", "Up to 8 eV, the mean ε₂ of the transitions between bands has local peaks of 25 at 0.5 eV and 16 at 2.5 eV. For light polarised in the direction in which the crystal conducts best, the ε₂ of the transitions between bands is already over 1 at 0.3 eV, the lowest energy that is looked at, so no onset is given. A clear window, in which it stays under 1 just above the plasmon, is looked for only where the plasmon lies under 5 eV.", "At 633 nm, depending on the polarisation, the reflectance runs from 39 to 45%, a contrast of 6 points.", "The absorption of a small sphere of it in water has no strong, clear peak between 0.5 and 5 eV, but rises to 75 μm² per μm³ by 5 eV. The sphere's plasmon needs ε₁ near −3.5 and a small ε₂.", "From 0.50 eV to 1.29 eV the crystal is hyperbolic: ε₁ is negative for one polarisation and positive for another, and in both larger in size than ε₂. The loss matters least at 0.54 eV, where ε is −71 + 53i along b and 9.9 + 7.2i at 31° from c. Its lower end is set by the positive ε₁, and just beyond it ε is 8.7 + 8.8i at 30° from a. Its upper end is set by the negative ε₁, and just beyond it ε is −11 + 11i along b."]}, "run_times": {"this_property": ["r²SCAN single point with independent-particle optics (4 atoms, 675 k-points, 63 bands, k·p interpolation between the k-points): 3.2 min on 4 vCPUs (Intel Xeon)."]}}